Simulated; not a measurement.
{"formula": "Ag6ZnF8", "space_group": "R-3", "property": "infrared spectrum", "method": {"name": "r²SCAN, from the harmonic vibrations at Γ and the Born charges", "program": "dft", "known_error": "In our tests of r²SCAN on 200 measured infrared and Raman lines of 41 crystals, half of the frequencies were within 1.6% and nine in ten within 7%, soft ones worst, but no intensity was compared with a measurement."}, "notes": ["By symmetry, the optical modes are 7Ag + 7Eg, seen in Raman spectra alone; and 7Au + 7Eu, seen in infrared spectra alone.", "Only a few kinds of bond are examined in naming a mode's motion, so it may also stretch others.", "The lines are at their harmonic, transverse frequencies. Stability away from Γ wasn't calculated. Intensities are areas, averaged over directions and for a mole of the formula as it's written. A relative one has the largest as 100, and is null where symmetry forbids the line. Brackets give the direction of the field that is absorbed. Only the main shares of the kinetic energy are given.", "The remaining notes are on the crystal's structure and ground state.", "r²SCAN puts Cu's and Ag's filled d levels too high, so such a compound's gap is typically 1 to 2 eV too narrow, and can close."], "structure": {"cell": {"a": 7.089, "c": 14.156}, "sites": [["Ag", "18f", 0.0051, 0.4203, 0.0924], ["Zn", "3a", 0, 0, 0], ["F", "6c", 0, 0, 0.3476], ["F", "18f", 0.027, 0.2453, 0.9175]], "relaxed_in": "r²SCAN", "starting_structure": "a calculated one from the Alexandria database"}, "values": {"infrared_active_lines": 14, "strongest_line_cm-1": 213, "its_intensity_km_per_mol": 948, "total_intensity_km_per_mol": 2795, "highest_polar_longitudinal_frequency_cm-1": 392, "lines": [{"frequency_cm-1": 46, "symmetry": "Ag", "relative_intensity": null, "raman_active": true, "kinetic_energy": "Ag 88%"}, {"frequency_cm-1": 52, "symmetry": "Eg", "relative_intensity": null, "raman_active": true, "kinetic_energy": "Ag 94%"}, {"frequency_cm-1": 59, "symmetry": "Eu (⊥ c)", "relative_intensity": 6, "raman_active": false, "kinetic_energy": "Ag 90%"}, {"frequency_cm-1": 66, "symmetry": "Eg", "relative_intensity": null, "raman_active": true, "kinetic_energy": "Ag 91%"}, {"frequency_cm-1": 70, "symmetry": "Ag", "relative_intensity": null, "raman_active": true, "kinetic_energy": "Ag 86%"}, {"frequency_cm-1": 71, "symmetry": "Eu (⊥ c)", "relative_intensity": 0, "raman_active": false, "kinetic_energy": "Ag 80%"}, {"frequency_cm-1": 82, "symmetry": "Au (∥ c)", "relative_intensity": 9, "raman_active": false, "kinetic_energy": "Ag 81%, F 17%"}, {"frequency_cm-1": 87, "symmetry": "Au (∥ c)", "relative_intensity": 0, "raman_active": false, "kinetic_energy": "Ag 85%"}, {"frequency_cm-1": 104, "symmetry": "Ag", "relative_intensity": null, "raman_active": true, "kinetic_energy": "Ag 51%, F 49%"}, {"frequency_cm-1": 118, "symmetry": "Eg", "relative_intensity": null, "raman_active": true, "kinetic_energy": "Ag 86%"}, {"frequency_cm-1": 123, "symmetry": "Au (∥ c)", "relative_intensity": 15, "raman_active": false, "kinetic_energy": "F 47%, Ag 30%, Zn 24%", "motion": "shifts ZnF₆ groups"}, {"frequency_cm-1": 141, "symmetry": "Eu (⊥ c)", "relative_intensity": 35, "raman_active": false, "kinetic_energy": "F 79%", "motion": "bends ZnF₆ groups"}, {"frequency_cm-1": 141, "symmetry": "Ag", "relative_intensity": null, "raman_active": true, "kinetic_energy": "Ag 56%, F 44%"}, {"frequency_cm-1": 150, "symmetry": "Eg", "relative_intensity": null, "raman_active": true, "kinetic_energy": "F 88%", "motion": "turns ZnF₆ groups"}, {"frequency_cm-1": 168, "symmetry": "Eu (⊥ c)", "relative_intensity": 4, "raman_active": false, "kinetic_energy": "F 41%, Zn 33%, Ag 26%"}, {"frequency_cm-1": 169, "symmetry": "Au (∥ c)", "relative_intensity": 23, "raman_active": false, "kinetic_energy": "F 78%, Ag 17%"}, {"frequency_cm-1": 193, "symmetry": "Au (∥ c)", "relative_intensity": 4, "raman_active": false, "kinetic_energy": "F 51%, Zn 40%", "motion": "bends ZnF₆ groups"}, {"frequency_cm-1": 197, "symmetry": "Eg", "relative_intensity": null, "raman_active": true, "kinetic_energy": "F 90%"}, {"frequency_cm-1": 202, "symmetry": "Ag", "relative_intensity": null, "raman_active": true, "kinetic_energy": "F 87%"}, {"frequency_cm-1": 213, "symmetry": "Eu (⊥ c)", "relative_intensity": 100, "raman_active": false, "kinetic_energy": "F 85%"}, {"frequency_cm-1": 220, "symmetry": "Au (∥ c)", "relative_intensity": 15, "raman_active": false, "kinetic_energy": "F 92%", "motion": "bends ZnF₆ groups"}, {"frequency_cm-1": 231, "symmetry": "Ag", "relative_intensity": null, "raman_active": true, "kinetic_energy": "F 95%", "motion": "bends ZnF₆ groups"}, {"frequency_cm-1": 248, "symmetry": "Eu (⊥ c)", "relative_intensity": 20, "raman_active": false, "kinetic_energy": "F 77%, Zn 20%"}, {"frequency_cm-1": 270, "symmetry": "Eg", "relative_intensity": null, "raman_active": true, "kinetic_energy": "F 96%"}, {"frequency_cm-1": 287, "symmetry": "Eg", "relative_intensity": null, "raman_active": true, "kinetic_energy": "F 98%"}, {"frequency_cm-1": 347, "symmetry": "Au (∥ c)", "relative_intensity": 26, "raman_active": false, "kinetic_energy": "F 83%, Zn 16%", "motion": "stretches Zn–F antisymmetrically"}, {"frequency_cm-1": 362, "symmetry": "Eu (⊥ c)", "relative_intensity": 38, "raman_active": false, "kinetic_energy": "F 86%", "motion": "stretches Zn–F antisymmetrically"}, {"frequency_cm-1": 424, "symmetry": "Ag", "relative_intensity": null, "raman_active": true, "kinetic_energy": "F 100%", "motion": "stretches Zn–F symmetrically"}]}, "ground_state": {"method": "r²SCAN", "program": "dft", "energy_above_hull_meV_per_atom": 16, "magnetic_order": "none"}, "notes_on_the_results": {"notes": ["The Born charges, as means over directions and each element's atoms, are 1.38 for Ag, 2.39 for Zn and −1.33 for F. A line's dipole needn't follow from the mean Born charges, since their principal values run from −1.60 to −1.10 for F."]}, "run_times": {"this_property": ["r²SCAN DFPT Γ-point phonons, permittivity and Born charges with their ground state (15 atoms, 5×5×5 k-mesh, further k-points of its own for the field's response): 95 s on 16 vCPUs (AMD EPYC)."]}}